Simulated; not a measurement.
{"formula": "CsBi4Te6", "space_group": "C2/m", "property": "formation and cohesive energy", "units": {"formation energy": "eV per atom", "cohesive energy": "eV per atom"}, "notes": ["The measured volume is a single paper's, mostly at room temperature, and other papers' can differ from it by 1 or 2%.", "These energies are for 0 K, without zero-point motion, and without spin–orbit coupling unless their method names it.", "The starting structure is a measured one from the Crystallography Open Database, with 44 atoms in the primitive cell.", "A method without structure_from relaxed the crystal itself. Its time sums all of its runs on this crystal, with any search of magnetic orders. A method with structure_from starts from that ground state, whose runs its time leaves out, and so does one with relaxed_again_from, which then relaxes the crystal by its own method. Runs on elements and free atoms, which many crystals share, are mostly left out too. Machines differ, so like runs' times can differ severalfold. K-points are counted before symmetry."], "caution": "Some of these results are doubtful; see the notes after them.", "calculated": {"the local density approximation": [{"method": "LDA", "program": "our DFT code", "notes": ["Its PAW files were made for PBE, and in tests two programs' LDA formation energies typically differed by 0.01 eV per atom, and by 0.02 in oxides."], "values": {"formation energy": -0.356}, "volume_above_measured_percent": -4.2, "vCPU_hours": 2.4, "longest_run": "Our DFT code, LDA single point with band energies (44 atoms, 40 k-points, bands at 41 k-points): 2.9 min on 16 vCPUs (Intel Xeon)"}], "GGAs": [{"method": "AM05", "program": "VASP 6.6.1", "values": {"formation energy": -0.357}, "volume_above_measured_percent": 1.1}, {"method": "BLYP", "program": "our DFT code", "caution": "Some of these results are doubtful; see the notes after them.", "values": {"formation energy": -0.373}, "volume_above_measured_percent": 19.0, "vCPU_hours": 5.3, "longest_run": "Our DFT code, BLYP relaxation (44 atoms, 40 k-points, 14 steps): 7.9 min on 16 vCPUs (Intel Xeon)"}, {"method": "PBE", "program": "VASP 6.6.1", "values": {"formation energy": -0.373}, "volume_above_measured_percent": 6.1}, {"method": "PBE", "program": "our DFT code", "values": {"formation energy": -0.376}, "volume_above_measured_percent": 6.1, "vCPU_hours": 3.0, "longest_run": "Our DFT code, PBE single point with band energies (44 atoms, 40 k-points, bands at 51 k-points): 2.0 min on 16 vCPUs (AMD EPYC)"}, {"method": "PBEsol", "program": "our DFT code", "values": {"formation energy": -0.359}, "volume_above_measured_percent": -1.1, "vCPU_hours": 2.7, "longest_run": "Our DFT code, PBEsol single point with band energies (44 atoms, 40 k-points, bands at 37 k-points): 1.8 min on 16 vCPUs (AMD EPYC)"}, {"method": "PBEsol", "program": "VASP 6.6.1", "values": {"formation energy": -0.354}, "volume_above_measured_percent": -1.0}, {"method": "revPBE", "program": "our DFT code", "caution": "Some of these results are doubtful; see the notes after them.", "values": {"formation energy": -0.382}, "volume_above_measured_percent": 12.5, "vCPU_hours": 2.9, "longest_run": "Our DFT code, revPBE relaxation (44 atoms, 40 k-points, 12 steps): 3.5 min on 16 vCPUs (AMD EPYC)"}, {"method": "RPBE", "program": "our DFT code", "caution": "Some of these results are doubtful; see the notes after them.", "values": {"formation energy": -0.371}, "volume_above_measured_percent": 14.6, "vCPU_hours": 4.7, "longest_run": "Our DFT code, RPBE relaxation (44 atoms, 40 k-points, 12 steps): 6.6 min on 16 vCPUs (Intel Xeon)"}], "GGAs with dispersion forces": [{"method": "BEEF-vdW", "program": "VASP 6.6.1", "values": {"formation energy": -0.383}, "volume_above_measured_percent": 9.7}, {"method": "optB86b-vdW", "program": "VASP 6.6.1", "values": {"formation energy": -0.373}, "volume_above_measured_percent": 1.4}, {"method": "optB88-vdW", "program": "VASP 6.6.1", "values": {"formation energy": -0.385}, "volume_above_measured_percent": 3.9}, {"method": "PBE+D3", "program": "our DFT code", "values": {"formation energy": -0.364}, "volume_above_measured_percent": -0.5, "vCPU_hours": 2.1, "longest_run": "Our DFT code, PBE+D3 relaxation (44 atoms, 40 k-points, 8 steps): 2.1 min on 16 vCPUs (AMD EPYC)"}, {"method": "rev-vdW-DF2", "program": "VASP 6.6.1", "values": {"formation energy": -0.367}, "volume_above_measured_percent": 2.0}, {"method": "revPBE+D3", "program": "our DFT code", "values": {"formation energy": -0.349}, "volume_above_measured_percent": -2.0, "vCPU_hours": 3.8, "longest_run": "Our DFT code, revPBE+D3 relaxation (44 atoms, 40 k-points, 8 steps): 4.5 min on 16 vCPUs (Intel Xeon)"}, {"method": "rVV10", "program": "VASP 6.6.1", "values": {"formation energy": -0.367}, "volume_above_measured_percent": 6.1}, {"method": "vdW-DF-cx", "program": "VASP 6.6.1", "values": {"formation energy": -0.365}, "volume_above_measured_percent": -0.5}, {"method": "vdW-DF2", "program": "VASP 6.6.1", "values": {"formation energy": -0.378}, "volume_above_measured_percent": 16.5}, {"method": "vdW-DF3-opt2", "program": "VASP 6.6.1", "values": {"formation energy": -0.365}, "volume_above_measured_percent": 1.3}], "meta-GGAs": [{"method": "LAK", "program": "VASP 6.6.1", "values": {"formation energy": -0.359}, "volume_above_measured_percent": 13.1}, {"method": "MS2", "program": "VASP 6.6.1", "values": {"formation energy": -0.372}, "volume_above_measured_percent": 0.2}, {"method": "revTPSS", "program": "VASP 6.6.1", "notes": ["In our tests this functional took one or more elements, which it isn't run on, to energies that seem too low by over 0.1 eV per atom. A compound could do the same."], "values": {"formation energy": -0.395}, "volume_above_measured_percent": 1.9}, {"method": "r²SCAN", "program": "our DFT code", "values": {"formation energy": -0.437, "cohesive energy": 2.57}, "volume_above_measured_percent": 4.8, "vCPU_hours": 4.0, "longest_run": "Our DFT code, r²SCAN single point with band energies (44 atoms, 40 k-points, bands at 37 k-points): 3.2 min on 16 vCPUs (Intel Xeon)"}, {"method": "r²SCAN", "program": "VASP 6.6.1", "values": {"formation energy": -0.438, "cohesive energy": 2.56}, "volume_above_measured_percent": 4.9}, {"method": "r²SCAN+D3", "program": "our DFT code", "values": {"formation energy": -0.436}, "volume_above_measured_percent": 1.8, "vCPU_hours": 3.2, "longest_run": "Our DFT code, r²SCAN+D3 relaxation (44 atoms, 40 k-points, 8 steps): 4.0 min on 16 vCPUs (AMD EPYC)"}, {"method": "r²SCAN+D4", "program": "our DFT code", "values": {"formation energy": -0.432}, "volume_above_measured_percent": 2.8, "vCPU_hours": 3.4, "longest_run": "Our DFT code, r²SCAN+D4 relaxation (44 atoms, 40 k-points, 9 steps): 2.8 min on 16 vCPUs (AMD EPYC)"}, {"method": "r²SCAN+rVV10", "program": "our DFT code", "values": {"formation energy": -0.438, "cohesive energy": 2.8}, "volume_above_measured_percent": 1.6, "vCPU_hours": 3.9, "longest_run": "Our DFT code, r²SCAN+rVV10 relaxation (44 atoms, 40 k-points, 9 steps): 3.8 min on 16 vCPUs (AMD EPYC)"}, {"method": "SCAN", "program": "VASP 6.6.1", "values": {"formation energy": -0.343}, "volume_above_measured_percent": 2.0}, {"method": "r²SCAN+rVV10, corrected for spin–orbit coupling", "program": "our DFT code", "structure_from": "r²SCAN+rVV10", "spin_orbit_shift_from": {"formation energy": "r²SCAN+rVV10+SOC in our DFT code"}, "values": {"formation energy": -0.378}, "vCPU_hours": 0.63, "longest_run": "Our DFT code, r²SCAN+rVV10+SOC single point with band energies (44 atoms, 20 k-points, bands at 12 k-points): 2.4 min on 16 vCPUs (AMD EPYC)"}, {"method": "r²SCAN, corrected for spin–orbit coupling", "program": "our DFT code", "structure_from": "r²SCAN", "spin_orbit_shift_from": {"formation energy": "r²SCAN+SOC in our DFT code"}, "values": {"formation energy": -0.373}, "vCPU_hours": 0.8, "longest_run": "Our DFT code, r²SCAN+SOC single point with band energies (44 atoms, 20 k-points, bands at 11 k-points): 3.0 min on 16 vCPUs (AMD EPYC)"}], "hybrid functionals": [{"method": "B3LYP", "program": "our DFT code", "caution": "Some of these results are doubtful; see the notes after them.", "values": {"formation energy": -0.388}, "volume_above_measured_percent": 15.0, "vCPU_hours": 15, "longest_run": "Our DFT code, B3LYP relaxation (44 atoms, 5 k-points, 12 steps): 15 min on 32 vCPUs (Intel Xeon)"}, {"method": "HSE06", "program": "our DFT code", "values": {"formation energy": -0.411}, "volume_above_measured_percent": 3.9, "vCPU_hours": 9.7, "longest_run": "Our DFT code, HSE06 relaxation (44 atoms, 5 k-points, 8 steps): 4.0 min on 32 vCPUs (AMD EPYC)"}, {"method": "HSE06+D3", "program": "our DFT code", "values": {"formation energy": -0.415}, "volume_above_measured_percent": -4.6, "vCPU_hours": 10, "longest_run": "Our DFT code, r²SCAN+rVV10 relaxation (44 atoms, 80 k-points, 8 steps): 4.8 min on 16 vCPUs (Intel Xeon)"}, {"method": "HSEsol", "program": "our DFT code", "values": {"formation energy": -0.407}, "volume_above_measured_percent": -0.9, "vCPU_hours": 349, "longest_run": "Our DFT code, HSEsol single point with band energies, unfinished (44 atoms, 10 k-points, bands at 3 k-points): 10 h on 32 vCPUs (AMD EPYC)"}, {"method": "PBE0", "program": "our DFT code", "values": {"formation energy": -0.417}, "volume_above_measured_percent": 4.2, "vCPU_hours": 9.2, "longest_run": "Our DFT code, PBE0 relaxation (44 atoms, 5 k-points, 9 steps): 6.0 min on 32 vCPUs (AMD EPYC)"}, {"method": "r²SCAN0", "program": "our DFT code", "values": {"formation energy": -0.44}, "volume_above_measured_percent": 3.6, "vCPU_hours": 9.2, "longest_run": "Our DFT code, r²SCAN0 relaxation (44 atoms, 5 k-points, 8 steps): 4.3 min on 32 vCPUs (AMD EPYC)"}, {"method": "r²SCANh", "program": "our DFT code", "values": {"formation energy": -0.44}, "volume_above_measured_percent": 4.4, "vCPU_hours": 6.9, "longest_run": "Our DFT code, r²SCAN relaxation (44 atoms, 40 k-points, 7 steps): 2.9 min on 16 vCPUs (AMD EPYC)"}, {"method": "HSE06, corrected for spin–orbit coupling", "program": "our DFT code", "structure_from": "HSE06", "spin_orbit_shift_from": {"formation energy": "r²SCAN+SOC in our DFT code"}, "values": {"formation energy": -0.345}, "vCPU_hours": 36, "longest_run": "Our DFT code, HSE06+SOC single point with band energies (44 atoms, 10 k-points, bands at 5 k-points): 50 min on 32 vCPUs (AMD EPYC)"}]}, "without_a_value": [{"methods": ["HSE06 in VASP"], "why": "It gave no result. The cell is over our size limit for HSE06 in VASP, which counts its volume, electrons and k-points."}, {"methods": ["r²SCAN in ABINIT", "r²SCAN-L in VASP"], "why": "It gave no result. It was stopped before it finished."}, {"methods": ["OFR2 in VASP"], "why": "Our set-up doesn't run it."}], "notes_on_the_results": {"notes_on_several_methods": [{"methods": ["BLYP", "revPBE", "RPBE", "B3LYP"], "note": "Its relaxation moved far from the starting structure, so its bonding may differ from the real crystal's."}]}}